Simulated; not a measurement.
{"series": "Selective deposition: each precursor, with no inhibitor, on two surfaces. The first is bare Mo(110), and the second is amorphous Al₂O₃ with 7.2 OH per nm²", "what_changes": "the precursor", "about": "These values are gathered from the members' own records, and the series may have further members that aren't given here. A pair of members is compared in the methods that have both. The methods disagree on it if two put it in opposite orders, each by more than any stated margin, and it's otherwise too close to tell if one is within that margin. Signs are counted likewise. A percentage is null where the mean size is within the margin. Agreement between methods doesn't show that they're right.", "quantities": [{"quantity": "log₁₀ of the precursor's uptake on the first surface over that on the second, at 250 °C", "methods_and_checks": ["Plane-wave PAW DFT, on periodic slabs. Learned potentials quenched any glass and proposed the poses and paths, and r²SCAN+rVV10 refined the lowest, so it gives the structures, bond lengths and charges. The other functionals' energies are single points on those structures, with hybrids only where the slab has a gap. A lower pose or path may exist, and only a few sorts of first reaction were searched. Rates are by transition-state theory, with the precursor at 10 Pa, and some vibrations only estimated. They can't exceed the collisions, so methods that reach that limit agree whatever their barriers. The precursor's uptake is how often an empty site gains it for at least a second. Where the bound molecule stays that long, every collision is assumed to count, less any that a calculated saddle before that state turns back. Otherwise it's the collisions times the chance of its likeliest reaction that leaves its central atom there. It has a range where a product can fall back or carry that atom off, or where the whole molecule, if it ignored its neighbours, would fill most sites but leaves within a second, as the further step that uses that state up takes a second or no time. Where r²SCAN+rVV10 has a by-product leave within that second, its calculated exit is the further step, and gives no range. A method that gives a member such a range has no value for it, so the tallies leave it out, and can overstate the agreement. An H that splits off on a metal is assumed not to return. rev-vdW-DF2 and optB88-vdW are close kin, so their agreement shows little. A star marks what is bound to the surface, and ·H a molecule or ligand that has taken up a hydrogen. This method's transition states missed our check against measurements: r²SCAN+rVV10 put 18 of 19, mostly of small molecules on silicon and metals, lower against the gas than experiments do, and was off by 0.38 eV on average (76% of their mean size, or 3.7 decades in a rate at 250 °C), and rev-vdW-DF2 by 0.30 eV (59%). A second check judged r²SCAN+rVV10's mean errors by pass marks that we fixed beforehand. Its measurements are mostly of small molecules, and its desorptions mostly of weakly bound ones, near 200 K. The 55 free-energy barriers to desorption from metals were 22% off, mostly too high, which passes, but is no better than guessing one value for all (rev-vdW-DF2 was 30% off, mostly too low, and misses). Without Au and Ag r²SCAN+rVV10's error is 32%, which would miss. The 31 on bare oxides and graphite were 18% off, which passes (rev-vdW-DF2 was 29% off, and misses). The 20 prefactors of desorption were 1.5 decades off, mostly too high, which only just passes, but is no better than guessing one value for all. The 16 free-energy barriers to a first reaction on metals were 26% off, mostly too low, which misses (rev-vdW-DF2 was 26% off, mostly too low, and misses). The 14 free-energy barriers to a layer's decomposition on metals were 51% off, mostly too high, which misses, and is no better than guessing one value for all (rev-vdW-DF2 was 50% off, and misses). The worst was four times too high, in a perfect layer that left its fragments no free site, and 3 more layers gave no value. The 10 chances that a precursor reacts at a collision were 4.2 decades off, too high in 8, which misses, and is no better than guessing one value for all (rev-vdW-DF2 was 4.0 decades off, too high in 8, and misses). About half of those references are our estimates from the dose that saturates a face, whereas the calculation is for its best site. The 12 chances that H₂ or CH₄ reacts at a collision with a metal were 1.6 decades off, too high in 12, which passes (rev-vdW-DF2 was 1.0 decades off, too high in 10, and passes). The 43 full layers' densities were 27% off, which misses. On metals the outcome was right for 42 of 43 molecules that react on heating, and 18 of 27 that leave whole, which misses. Another 5 of its slowest cases hadn't ended. No rate was checked for a precursor of Mo, Ru or Hf, on a native oxide, or for any precursor on a layer. Such calculations failed our test of whether they predict a measured selectivity. A kinetic rule, which we fixed beforehand, turned their energies into a call of growth on one surface, on the other, or with no selectivity. It was right for 22 of 50 published cases (44%), where always saying “no selectivity” is right for 25. Of the 25 selective cases it got 6 and had 3 backwards, and it called 9 of the other 25 selective. Where all the functionals agreed it was right for 19 of 38. On 24 further cases it got 11, as does that same guess. This tests the slabs, the energies and that rule together, and says nothing of any one energy's accuracy. The simpler comparisons of rates that are given here weren't tested themselves, and neither they nor the methods' agreement should be read as a forecast of whether or where a film grows. Each surface is one small, ideal patch, which is taken to stay as it is. A rate is that of the most reactive site that was found, however scarce, so a face with few such sites can seem as reactive as one with many. Steps, grain boundaries, dirt, later reactions, the precursor's decomposition in the gas and the growth of nuclei are left out, so a ratio of first steps' rates isn't a film's selectivity."], "members": [{"member": "GaCl₃ [gallium trichloride]", "note": "By r²SCAN+rVV10, on Mo(110) the precursor is taken up by reacting (GaCl₃ → Ga* + Cl* + Cl* + Cl*, in which further bonds part too), at about 10^4 s⁻¹. On Mo(110) DFT didn't search for a barrier on the way to that path's start, so the rate may be too high. On Al₂O₃ the precursor binds by 2.3 eV and stays, and is assumed to be taken up at every collision, which is an upper limit, as any barrier on its way in is left out. Its calculated uptake is within tenfold on the two by all 3 methods. It's over 1 s⁻¹ on both by all 3 methods. Its binding on Mo(110) has these doubts. No bound state of the whole molecule was found, as the poses that DFT relaxed reacted. The search for poses also met a reacted state (GaCl₃ → Ga* + Cl* + Cl* + Cl*) at about -5.8 eV in r²SCAN+rVV10, below the bound molecule and every product on the surface that is given. No path to it is given, so the molecule may be held more firmly than these values and rates suggest. Its reaction on Mo(110) has these doubts. In its product's settled form a further bond (Ga–Cl) is 38% longer than in the gas, and so has all but parted. Bonds other than its own changed too, and the energies include that. Its reaction energy is that of a lower form of the product, to which no way was calculated. Its binding on Al₂O₃ has these doubts. One of the face's protons moved to, or well towards, another atom under the bound molecule. The binding includes that, and no barrier to it was searched for.", "r²SCAN+rVV10": 0.0, "rev-vdW-DF2": 0.2, "optB88-vdW": 0.0}, {"member": "GaMe₃ [trimethylgallium]", "note": "By r²SCAN+rVV10, on Mo(110) the precursor is taken up by reacting (GaMe₃ → GaMe₂* + Me*), at about 10^4 s⁻¹. On Mo(110) DFT didn't search for a barrier on the way to that path's start, so the rate may be too high. On Al₂O₃ the precursor is taken up by reacting (O–H* + GaMe₃ → O–GaMe₂* + CH₄), at about 10^4 s⁻¹. Its calculated uptake is within tenfold on the two by all 3 methods. It's over 1 s⁻¹ on both by all 3 methods. Its binding on Mo(110) has these doubts. The search for poses also met a reacted state (GaMe₃ → GaCH₃* + CH₃* + CH₃*) at about -3.8 eV in r²SCAN+rVV10, below the bound molecule and every product on the surface that is given. No path to it is given, so the molecule may be held more firmly than these values and rates suggest. Its binding on Al₂O₃ has these doubts. One of the face's protons moved to, or well towards, another atom under the bound molecule. The binding includes that, and no barrier to it was searched for.", "r²SCAN+rVV10": 0.0, "rev-vdW-DF2": 0.0, "optB88-vdW": 0.0}, {"member": "MoO₂(acac)₂ [bis(acetylacetonato)dioxomolybdenum]", "note": "By r²SCAN+rVV10, on Mo(110) the precursor binds by 6.3 eV and stays, and is assumed to be taken up at every collision, which is an upper limit, as any barrier on its way in is left out. On Mo(110) its bound state already has a bond far longer than in the gas, and so is partly reacted. On Al₂O₃ the precursor is taken up by reacting (O–H* + MoO₂(acac)₂ → O–MoO₂(acac)* + Hacac), at very roughly 10^4 s⁻¹. On Al₂O₃ that uptake is an empty site's, but most sites hold the whole molecule, and so react at about 10^1 s⁻¹. On Al₂O₃ the top is approximate, so the rate is rough. On Al₂O₃ part of that reaction's way has no calculated top, so the rate may be too high. Its calculated uptake is within tenfold on the two by r²SCAN+rVV10 and optB88-vdW, but left undecided between the two by rev-vdW-DF2. It's over 1 s⁻¹ on both by all 3 methods. Its binding on Mo(110) has these doubts. The bound molecule has a bond far longer than in the gas (Mo–O, by 22%), so it's only loosely called whole. One of its paths starts from a minimum at about -6.7 eV in r²SCAN+rVV10, which lies below the bound molecule but wasn't counted as whole. A molecule that settles there is held more firmly, and may face higher barriers, than is given. Its binding on Al₂O₃ has these doubts. One of the face's protons moved to, or well towards, another atom under the bound molecule. The binding includes that, and no barrier to it was searched for. D3's coefficients for Mo switch near these structures, by a step of about 0.12 eV for each such atom, so HSE06-D3(BJ)'s values are less sure. Its reaction on Al₂O₃ has these doubts. Its top is the highest structure on the lowest way through all that DFT's search calculated, and may be no true saddle. ", "r²SCAN+rVV10": 0.4, "optB88-vdW": 0.0}, {"member": "ZnEt₂ [diethylzinc]", "note": "By r²SCAN+rVV10, on Mo(110) the precursor binds by 2.0 eV and stays, and is assumed to be taken up at every collision, which is an upper limit, as any barrier on its way in is left out. On Al₂O₃ the precursor is taken up by reacting (O–H* + ZnEt₂ → O–ZnEt* + C₂H₆), at about 10^4 s⁻¹. Its calculated uptake is within tenfold on the two by r²SCAN+rVV10 and optB88-vdW, but at least tenfold faster on Mo(110) by rev-vdW-DF2. It's over 1 s⁻¹ on both by all 3 methods.", "r²SCAN+rVV10": 0.0, "rev-vdW-DF2": 1.3, "optB88-vdW": 0.1}]}, {"quantity": "the precursor's binding energy on the first clean surface less that on the second, in eV, which is negative where the first binds it more strongly"}]}